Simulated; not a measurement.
{"material": "amorphous Ge₈₅Si₁₀La₅ oxide", "nominal_atomic_percent": {"Ge": 28.57, "La": 1.68, "O": 66.39, "Si": 3.36}, "how_its_cells_were_made": "The learned potential PET-MAD-S 1.6 cooled 6 melts of about 100 atoms (starting temperature 3200 to 3800 K) at 70 to 83 K/ps, with its pressure corrected to DFT's, to 45% of their starting temperature, and then to 300 K in a few ps. VASP, in r²SCAN+rVV10 without spin, then relaxed each glass's atoms and volume at 0 K. Springs kept the hot anions from pairing. So fast a quench leaves more disorder than a real glass has, and the composition may really crystallise or unmix.", "cell": "Number 5 of 6. One cell's values scatter about the glass's.", "atoms_in_the_cell": {"Ge": 29, "O": 66, "Si": 4}, "structure": {"method": "A learned potential's quench, last relaxed in r²SCAN+rVV10 by our DFT code.", "cubic_cell_side_angstrom": 11.51, "positions_angstrom": {"Ge": [[9.89, 3.62, 6.38], [5.72, 11.38, 4.69], [9.6, 1.11, 11.12], [3.3, 8.19, 7.83], [7.98, 5.34, 3.3], [1.62, 10.06, 1.14], [9.96, 8.8, 8.37], [7.19, 8.65, 5.08], [9.68, 6.74, 5.75], [9.6, 1.34, 3.89], [6.81, 10.76, 11.38], [1.43, 10.81, 5.91], [1.48, 6.94, 5.42], [6.17, 6.72, 0.86], [2.64, 3.0, 8.87], [4.81, 1.33, 10.02], [1.07, 5.0, 10.56], [1.06, 8.21, 10.07], [7.1, 2.7, 5.09], [11.12, 2.61, 9.02], [8.29, 3.01, 1.48], [5.19, 3.85, 6.87], [2.45, 3.68, 1.55], [9.9, 10.14, 5.78], [2.98, 4.19, 4.66], [4.1, 11.16, 7.33], [5.77, 9.23, 2.53], [3.05, 9.0, 3.7], [5.4, 3.73, 0.2]], "O": [[1.9, 7.7, 3.92], [9.78, 2.96, 7.95], [4.67, 8.46, 3.91], [7.18, 8.57, 3.38], [11.32, 6.55, 5.22], [9.88, 7.33, 7.42], [2.71, 8.33, 9.47], [2.59, 10.38, 4.7], [6.67, 1.28, 4.23], [5.13, 10.83, 3.17], [11.3, 3.83, 10.27], [4.62, 4.04, 5.21], [6.51, 9.51, 10.19], [6.76, 7.4, 8.71], [6.56, 3.22, 1.41], [0.73, 11.07, 2.35], [1.73, 0.04, 0.18], [2.48, 4.58, 9.6], [0.08, 9.7, 5.72], [1.52, 4.9, 0.72], [2.18, 2.62, 4.72], [8.94, 8.58, 9.73], [3.89, 3.09, 0.78], [9.37, 11.28, 4.57], [9.05, 4.38, 2.27], [0.06, 9.12, 8.98], [9.1, 5.12, 6.32], [9.01, 8.65, 5.36], [5.07, 0.44, 8.54], [8.83, 6.54, 4.18], [5.6, 2.92, 10.15], [8.94, 2.44, 5.27], [7.08, 4.2, 4.29], [5.28, 5.46, 0.0], [11.2, 1.96, 3.68], [8.81, 2.66, 11.38], [2.92, 4.58, 2.97], [11.49, 3.48, 5.76], [6.72, 6.0, 2.33], [5.18, 8.08, 1.26], [6.64, 7.34, 6.09], [0.55, 0.82, 5.8], [6.49, 2.67, 6.7], [1.93, 8.0, 6.76], [6.72, 10.25, 5.63], [3.09, 1.72, 9.96], [4.45, 9.45, 7.41], [2.33, 11.1, 7.4], [6.15, 5.14, 7.5], [1.5, 2.24, 1.76], [7.44, 7.19, 11.27], [5.46, 0.38, 11.32], [0.92, 8.78, 0.2], [8.4, 11.4, 10.96], [2.98, 9.42, 1.99], [9.51, 10.28, 7.48], [10.77, 1.1, 0.89], [8.61, 1.6, 2.5], [1.12, 2.51, 8.15], [6.93, 10.13, 1.45], [4.55, 0.46, 5.85], [4.36, 6.85, 7.59], [3.83, 3.1, 7.62], [2.29, 5.41, 5.68], [0.49, 6.56, 10.09], [10.59, 1.1, 9.69]], "Si": [[7.39, 8.17, 9.98], [0.8, 0.86, 1.3], [5.98, 6.76, 7.47], [0.66, 2.21, 5.0]]}}, "density": {"method": "The volume that VASP's r²SCAN+rVV10 gave after the learned potential's quench.", "known_error": "It was 4% from the measured density (root mean square) in 45 oxide glasses and dense films.", "g_per_cm3": 3.57}, "thermal_conductivity": {"method": "Calculated by the harmonic theory of Allen and Feldman, in r²SCAN+rVV10 without spin, by our plane-wave PAW DFT code. That relaxed the cell's atoms again at its volume, to 0.003 eV/Å, and found its force constants by perturbation theory, at 500 eV and Γ. They were interpolated to 4×4×4 wavevectors, with the long-ranged forces of the Born charges. A mode's diffusivity sums its couplings to the others by the heat flux, and we gave that sum's delta function a Gaussian's standard deviation of 1.2 meV, which is four spacings of the lower half of the modes. The modes have Bose–Einstein statistics, and the structure is frozen at every temperature. Anharmonicity, the long free paths of sound waves, any electrons' heat and a film's interfaces are left out.", "known_error": "It usually reads low, and it failed its check on films. For about 55 bulk oxide glasses at room temperature, it gave a median 0.8 of the measured value, and 0.65 to 1.1 for eight in ten. About a quarter of those were measured as diffusivities, which we multiplied by our own heat capacities. For 19 oxide and nitride films the median was 0.8 too, but that range was 0.5 to 1.6, and it predicted the changes between one laboratory's films no better than assuming none. In–Zn and In–Ga–Zn oxides read 0.45 to 0.75, and no oxide of Hf or Zr could be checked. Other temperatures are nearly unchecked, and the cold values can be much lower still, as Si₃N₄'s was at 100 K.", "at_300_k_w_per_m_k": 0.693, "along_x_y_and_z_at_300_k_w_per_m_k": [0.71, 0.696, 0.673], "by_temperature_w_per_m_k": {"100 K": 0.449, "150 K": 0.559, "200 K": 0.622, "250 K": 0.663, "300 K": 0.693, "400 K": 0.732, "500 K": 0.756, "600 K": 0.771}}, "dielectric_response": {"method": "Perturbation theory in r²SCAN+rVV10 by our DFT code, on a shifted 2×2×2 mesh, with the ions' part from the harmonic modes at Γ. One soft mode can dominate that part in a cell.", "known_error": "These weren't themselves checked against measurements. In 356 oxide cells both constants were a median 2% above those of a method in VASP, whose static constant erred by about 25% against measured oxides. That one was 1.6 to 1.8 times too high for five of nine films with much La or Zr, and only 0.4 to 0.6 of the four highest measured constants, those of Nb₂O₅, SrTa₂O₆, LaLuO₃ and a bismuth borate.", "electronic_dielectric_constant": 2.64, "static_dielectric_constant": 5.84, "mean_born_charges_e": {"Ge": 3.34, "O": -1.67, "Si": 3.35}}, "run_times": ["r²SCAN+rVV10 relaxation, perturbation theory with a field and Allen–Feldman sums in our DFT code (99 atoms): 692 s on 16 vCPUs (AMD EPYC)."]}